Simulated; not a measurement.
{"formula": "CaWSbO6", "space_group": "C2/c", "property": "effective masses", "method": {"name": "r²SCAN+U without spin–orbit coupling or phonons, as the bare bands' conductivity masses, averaged over each edge's carriers at 300 K", "program": "The DFT code and BoltzTraP2 26.3.1"}, "notes": ["A carrier's mass is the harmonic mean over directions.", "The distance to the next band is the least at one k-point, among the states within 0.1 eV of the edge.", "Spin–orbit coupling on its heavy atoms can change the masses markedly.", "The moments are held in their order, which a real crystal may have lost at 300 K. Another order, even of nearly the same energy, can halve or double a heavy mass.", "These masses can depend strongly on the U, and with the same U two codes differed by a quarter in one of our tests. Real carriers in such a crystal may hop as small polarons, which are left out.", "The remaining notes are on the crystal's structure and ground state.", "The gap in r²SCAN+U may be too narrow, but a U on Mo or W can also open a gap in a crystal that is really a metal.", "The magnetic orders were compared without spin–orbit coupling, which is strong on W, and can change which is lowest.", "r²SCAN+U can choose the wrong magnetic order, or give one to a crystal that really has none.", "A U can give moments to a compound with one d electron that really has none, as it does the metal SrVO₃, and VO₂, whose ions really pair.", "With a U, an order of the d orbitals can distort a crystal far more than it really does."], "caution": "Some of these results are doubtful; see the notes after them.", "structure": {"cell": {"a": 5.225, "b": 9.323, "c": 9.883, "beta": 90.68}, "sites": [["Ca", "4a", 0, 0, 0], ["W", "4e", 0, 0.3355, 0.25], ["Sb", "4e", 0, 0.662, 0.25], ["O", "8f", 0.1256, 0.4966, 0.1405], ["O", "8f", 0.1848, 0.1818, 0.1416], ["O", "8f", 0.1886, 0.1883, 0.6435]], "relaxed_in": "r²SCAN+U (U = 3 eV on W)", "starting_structure": "a calculated one from the Alexandria database"}, "values": {"electron_mass_mₑ": 3.2, "electron_masses_by_direction_mₑ": {"along a": 1.6, "along b": 3.4, "normal to the ab plane": 29}, "electron_density_of_states_mass_mₑ": 3.6, "effective_density_of_conduction_states_at_300_K_per_cm3": 1.7e+20, "distance_to_the_next_conduction_band_of_its_spin_eV": 0.0, "hole_mass_mₑ": 8.1, "hole_masses_by_direction_mₑ": {"at 9° from a": 4.4, "at 9° from the normal to the ab plane": 13, "along b": 16}, "hole_density_of_states_mass_mₑ": 6.2, "effective_density_of_valence_states_at_300_K_per_cm3": 3.9e+20, "distance_to_the_next_valence_band_of_its_spin_eV": 0.0}, "ground_state": {"method": "r²SCAN+U", "program": "dft", "energy_above_hull_meV_per_atom": 125, "magnetic_order": "antiferromagnetic"}, "notes_on_the_results": {"notes": ["The magnetic cell is twice as large as the crystal's primitive cell. That folds the bands, so the next band can be the same one, brought from another wavevector.", "The remaining notes are on the crystal's structure and ground state.", "The crystal's relaxation began in space group P-31c with 18 atoms in the primitive cell, and didn't keep that symmetry."], "on_the_method": {"known_error": "We have no test on magnets or on bands as narrow as its electrons' and holes', whose masses depend strongly on the functional and the U, and whose real carriers often hop as small polarons."}}, "run_times": {"this_property": ["r²SCAN+U single point with band energies, 5 runs (36 atoms, 96 k-points, spin-polarised): from 48 s (bands at 38 k-points) to 4.1 min (bands at 320 k-points) on 16 vCPUs (AMD EPYC), summing to 13 min.", "BoltzTraP2, band interpolation and Boltzmann transport (36 atoms, 8 bands, 377 irreducible k-points): 5 s on 4 vCPUs (AMD EPYC).", "Together these used 3.4 vCPU-hours."]}}